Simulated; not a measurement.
{"formula": "Cu2InAlTe4", "space_group": "I-4", "property": "quasiparticle band gap", "method": {"name": "G₀W₀ from r²SCAN with the DFT code's correction for the incomplete basis, without phonons or spin–orbit coupling, but for the values that name the coupling", "program": "The DFT code, with the basis correction from", "known_error": "In our tests on 40 compounds of Cu, G₀W₀ from r²SCAN with the basis correction and the self-energy's diagonal alone missed 26 measured band gaps by 0.3 eV on average (by 14% in the median) and by 0.8 at worst, and was too wide in 6 and too narrow in 20. It lay from 0.19 eV below to 0.78 eV above the 14 measured optical gaps, which excitons can lower, and differed from them by 7% in the median. Spin–orbit coupling was included in those tests."}, "notes": ["For the gap with spin–orbit coupling, each band edge is moved as the coupling moves it in r²SCAN."], "structure": {"cell": {"a": 6.106, "c": 12.182}, "sites": [["Cu", "2a", 0, 0, 0], ["Cu", "2c", 0, 0.5, 0.25], ["In", "2b", 0, 0, 0.5], ["Al", "2d", 0, 0.5, 0.75], ["Te", "8g", 0.2286, 0.2372, 0.1303]], "relaxed_in": "r²SCAN+rVV10", "starting_structure": "a calculated one, made by putting other elements into a structure from the Materials Project or the Crystallography Open Database and relaxing it with the learned potential PET-OMat"}, "values": {"band_gap_eV": 1.6, "gap_type": "direct", "valence_top_at": "Γ", "conduction_bottom_at": "Γ", "least_direct_gap_eV": 1.6, "numerical_error_eV": 0.25, "quasiparticle_weight_at_valence_top": 0.73, "quasiparticle_weight_at_conduction_bottom": 0.78, "gap_between_the_same_states_in_r²SCAN_eV": 1.01, "gap_between_the_same_states_with_bare_exchange_eV": 7.9, "band_gap_with_spin_orbit_eV": 1.42, "least_direct_gap_with_spin_orbit_eV": 1.42}, "ground_state": {"method": "r²SCAN+rVV10", "program": "dft", "energy_above_hull_meV_per_atom": 2, "band_gap_eV": 0.99, "band_gap_with_spin_orbit_eV": 0.81, "magnetic_order": "none"}, "notes_on_the_results": {"notes": ["G₀W₀ starts from r²SCAN without rVV10, whose gap on this structure is 1.01 eV.", "On 64 k-points, with the screening and the empty bands cut off at 100 eV, G₀W₀'s gap is an unconverged 1.33 eV between the final edge states. Extrapolating the mesh, from 32 and 64 points, changes that by +0.03 eV. The DFT code's own correction for the incomplete basis, taken from two further runs on that finer mesh, one without it and one with it and with the program's own choice of bands and screening cutoff, changes it by +0.24 eV. The numerical error is about ±0.25 eV, mostly from the basis. The basis's share of that error isn't measured for this crystal, but is taken as 40% of the correction, and at least 0.25 eV.", "The compact d levels of Cu converge very slowly with the basis in GW, so where they form a band edge, the gap rests on the DFT code's correction for that basis, and may be off by a few tenths of an eV.", "As is usual, this G₀W₀ takes only the self-energy's diagonal, and linearises the quasiparticle equation. The weights Z are from the runs without the basis correction.", "The DFT code gives the quasiparticle levels and their correction for the basis, and our own scripts extrapolate them in k-points and interpolate them onto a denser mesh of k-points."]}, "run_times": {"this_property": ["G₀W₀@r²SCAN quasiparticle energies with their ground state, 2 runs (8 atoms, 575 bands, 100 eV screening cutoff): 18 s (32 k-points) and 47 s (4×4×4 k-mesh) on 16 vCPUs (AMD EPYC).", "r²SCAN+rVV10 single point with band energies (8 atoms, 5×5×5 k-mesh, bands at 11 k-points): 20 s on 4 vCPUs (AMD EPYC).", "G₀W₀@r²SCAN quasiparticle energies without the basis correction, with their ground state (8 atoms, 4×4×4 k-mesh, 575 bands, 100 eV screening cutoff): 5.0 min on 4 vCPUs (Intel Xeon).", "G₀W₀@r²SCAN quasiparticle energies with the basis correction, with their ground state (8 atoms, 4×4×4 k-mesh, 357 bands, 100 eV screening cutoff): 5.5 min on 4 vCPUs (Intel Xeon).", "r²SCAN single point, 2 runs (8 atoms): 8 s (4×4×4 k-mesh) and 15 s (200 k-points) on 4 vCPUs (AMD EPYC).", "r²SCAN single point with band energies, 2 runs (8 atoms, 4×4×4 k-mesh): 12 s (bands at 23 k-points) and 22 s (bands at 62 k-points) on 4 vCPUs (AMD EPYC).", "r²SCAN+SOC single point with band energies (8 atoms, 4×4×4 k-mesh, with a search for the band edges over many further k-points): 19 s on 16 vCPUs (AMD EPYC).", "Together these used 69 vCPU-minutes."]}}